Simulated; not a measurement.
{"formula": "Cd2P2O7", "space_group": "P-1", "property": "Bader charges", "method": {"name": "r²SCAN, with Bader's analysis of the density", "program": "our DFT code", "known_error": "In our tests on over 100 crystals, our DFT code's and VASP's mean charges of an element differed by 0.01 e in the median, and by about 0.3 e at most, in perchlorates, where our DFT code's match a calculation with all the electrons."}, "notes": ["Sites are numbered by element in the order of the structure's list, and are given only where an element's atoms differ by 0.05 e or more.", "A Bader charge is not an oxidation state: in a salt it's usually smaller, and in an alloy it also counts how the atoms share the space.", "Our own script averages the atoms' charges, and gives any maximum of the density on a bond between two like atoms of a non-metal or metalloid to those atoms.", "The remaining notes are on the crystal's structure and ground state.", "The gap in r²SCAN is typically 20 to 30% too narrow, by our tests."], "structure": {"cell": {"a": 6.623, "b": 6.655, "c": 6.799, "alpha": 84.23, "beta": 64.85, "gamma": 82.2}, "sites": [["Cd", "2i", 0.1182, 0.1616, 0.2511], ["Cd", "2i", 0.2746, 0.3606, 0.6613], ["P", "2i", 0.2369, 0.6598, 0.2451], ["P", "2i", 0.3616, 0.8649, 0.8096], ["O", "2i", 0.0712, 0.8355, 0.3643], ["O", "2i", 0.1008, 0.5059, 0.2157], ["O", "2i", 0.2108, 0.7432, 0.7653], ["O", "2i", 0.2578, 0.0797, 0.8855], ["O", "2i", 0.3925, 0.568, 0.3492], ["O", "2i", 0.4006, 0.1377, 0.3676], ["O", "2i", 0.4035, 0.7476, 0.0137]], "relaxed_in": "r²SCAN", "starting_structure": "a calculated one from the Materials Project"}, "values": {"mean_charges_e": {"Cd": 1.46, "P": 3.87, "O": -1.52}, "charges_of_unlike_sites_e": {"O1": -1.52, "O2": -1.5, "O3": -1.52, "O4": -1.5, "O5": -1.5, "O6": -1.5, "O7": -1.62}, "mean_basin_volumes_Å3": {"Cd": 14.6, "P": 2.8, "O": 14.2}}, "ground_state": {"method": "r²SCAN", "program": "our DFT code", "energy_above_hull_meV_per_atom": 0, "magnetic_order": "none"}, "run_times": {"this_property": ["Our DFT code, r²SCAN single point with Bader charges (22 atoms, 180 k-points): 25 s on 16 vCPUs (AMD EPYC)."]}}